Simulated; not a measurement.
{"formula": "Ba2InSbSe5", "space_group": "Cmc2_1", "property": "the band gap in LAK, TASK, mTASK or HLE17, semilocal stand-ins for a hybrid", "method": {"name": "a meta-GGA made for gaps, starting from the crystal as relaxed in r²SCAN+rVV10", "program": "VASP 6.6.1", "settings": {"functional": "TASK"}, "run_in": "TASK", "in_general": "Each meta-GGA is self-consistent on the ground state's structure and magnetic order, without spin–orbit coupling. In our tests against measured gaps, mean errors for s–p semiconductors and wide-gap insulators were: TASK +0.1 and −0.5 eV, mTASK +0.4 and +0.5, LAK −0.2 and −2.4, HLE17 −0.3 and −1.7, and r²SCAN −0.6 and −2.5. All were low for oxides with empty d shells, and TASK averaged −0.7 in oxides and fluorides. VASP gives the levels, and our own scripts find the band edges. Any check in GPAW calls Libxc through a wrapper of our own for LAK and HLE17, and makes some of its PAW files afresh."}, "values": {"band_gap_in_TASK_in_eV": 1.65, "excess_of_the_least_direct_gap_over_the_band_gap_in_TASK_in_eV": 0.52}, "structure": {"cell": {"a": 4.304, "b": 19.022, "c": 13.157}, "sites": [["Ba", "4a", 0, 0.1134, 0], ["Ba", "4a", 0, 0.1297, 0.3788], ["In", "4a", 0, 0.4393, 0.2418], ["Sb", "4a", 0, 0.218, 0.6658], ["Se", "4a", 0, 0.0439, 0.6306], ["Se", "4a", 0, 0.2836, 0.0252], ["Se", "4a", 0, 0.3104, 0.3213], ["Se", "4a", 0, 0.3545, 0.687], ["Se", "4a", 0, 0.4963, 0.9121]], "relaxed_in": "r²SCAN+rVV10", "starting_structure": "a measured one from the Crystallography Open Database"}, "notes_on_the_results": {"notes": ["Band gap in TASK, by VASP, on the structure that r²SCAN+rVV10 gave: 1.65 eV, indirect, from a point near k = (0.27, 0.96, 0.01) to Γ. The least direct gap is 2.17 eV, at Γ. Here k is in the reciprocal axes of the conventional cell.", "Band gap in r²SCAN+rVV10 itself, by our DFT code in the ground state: 1.12 eV, indirect, from a point near k = (0.27, 0.95, 0.01) to Γ."]}, "run_times": {"this_calculation": ["VASP, TASK ground state and band-edge search (18 atoms, 20 k-points): 15 min on 16 vCPUs (AMD EPYC)."]}}